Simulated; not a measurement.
{"material": "amorphous SiO₂/largely crystalline HfO₂ with an oxide layer of 75% La and 25% Hg", "family": "dipole layers between amorphous silica and largely crystalline hafnia", "design": {"dopant": "La", "codopant": "Hg", "share": 25}, "added_cations_1e14_per_cm2": {"Hg": 1.81, "La": 5.44}, "method": "Learned potentials made this structure. NEP89 quenched the two films, and PET-MAD relaxed them, and then, with every mass set to 25 u, melted the middle of the stack at 5000 K, held it at 3200 K for 4.5 ps, cooled it to 1400 K in 9 ps and then to 100 K, and relaxed it. r²SCAN at 500 eV (PAW, Γ point, dipole correction) then relaxed it for up to 12 steps, towards 0.12 eV/Å. Atoms tagged 0 stayed where the potentials put them, and those tagged 2 moved as one body. The undoped stacks' and crystalline oxides' values were calculated beforehand in the DFT code, with the same PAW files. A threshold shift is the vacuum step of a blank, which is the same stack with a layer of HfO₂, less this stack's.", "check_against_measurements": "This method missed its check: for six elements, differences between mean shifts were 0.32 V off, where 0.25 was allowed and predicting no change gives 0.44. That supports a large change's direction, and not its size. The other quantities are unchecked. No measured shift was compared for Hg.", "limits": "There is no silicon channel, gate metal or fixed charge, and the layer was put at the interface by hand. The potentials have no explicit long-range electrostatics. PET-MAD's energies favour large dipoles more than r²SCAN's do, so it probably exaggerates differences between layers. The slab's free faces can set its gap. The melt's height is fixed by an assumed volume for each oxide, which the added thickness mostly repeats.", "note": "This is one small glass. Its step scatters from glass to glass by 0.6 to 1.2 V, depending on the layer, so only the mean of many is a prediction. A state's shares are as the DFT code divides it among the atoms, and another division would give other shares.", "zero_of_the_shifts": "The blank only adds HfO₂ to HfO₂, which should shift nothing, yet its vacuum step lies 0.26 ± 0.05 V from that of the stack with no layer, for an unknown cause. So the zero of these shifts is unsure by about that much, and those from the blank were mostly more negative than the measured ones.", "threshold_shift_of_all_cells_V": {"mean": -0.756, "standard_error": 0.068, "cells": 102, "mean_from_the_stack_with_no_layer": -0.483}, "r2SCAN": {"vacuum_step_hafnia_less_silica_eV": -1.398, "slab_gap_eV": 1.533, "highest_filled_state_shares": {"O": 0.8, "Si": 0.01, "Hf": 0.02, "La": 0.03, "Hg": 0.14}, "lowest_empty_state_shares": {"O": 0.45, "Si": 0.0, "Hf": 0.07, "La": 0.0, "Hg": 0.48}, "threshold_shift_V": -0.22, "largest_force_left_eV_per_angstrom": 0.694, "dopants": {"Hg": {"effective_coordination_number": 3.92, "oxygen_bond_angstrom": 2.316, "share_of_its_oxygens_on_Si": 0.11, "share_of_its_oxygens_on_Hf": 0.78}, "La": {"effective_coordination_number": 4.66, "oxygen_bond_angstrom": 2.415, "share_of_its_oxygens_on_Si": 0.58, "share_of_its_oxygens_on_Hf": 0.46}}, "Si_O_Si_bridges": 41, "oxygens_on_one_Si": 15, "O_O_bonds": 0}, "structure_from_the_learned_potentials": {"cell_angstrom": [10.5, 10.5, 30.0], "elements": "O O O O O O Si Si O Si Si O Si Si O O O Si O O O O O Si O Si O O O O O O Si O O Si Si Si O Si O O O O Si O O O Si O O Si Si Si O Si O O O Si O Si O O O Si O O O Si O O O Hf O Hf O O Hf O O O O O Hf Hf O O O O O O Hf O Hf O O O O Hf O O O O O O Hf Hf Hf Hf O O Hf O O O Hf Hf O O O Hf O O O Hf Hf Hf O Hf O O O Hf Hf O O Hf O O O O O Hf O O La O La Hg O O La La O O O Hg O O La La O", "tags": "0100101101011100000011111000011001011101100101010000111000100011111111112112211222121222121121121111222111121211222221222121222221211211121121111111111111111111111", "positions_angstrom": [[6.141, 8.973, 7.645], [1.966, 3.919, 16.619], [9.391, 1.949, 9.405], [10.166, 5.298, 6.599], [0.976, 7.711, 10.166], [6.963, 2.756, 8.758], [8.342, 3.194, 9.523], [2.918, 8.676, 12.926], [1.742, 6.793, 5.827], [5.581, 8.266, 11.756], [8.683, 5.002, 7.205], [8.802, 0.348, 11.46], [6.58, 3.864, 11.768], [5.741, 8.742, 16.299], [5.403, 3.307, 6.8], [3.148, 7.397, 8.004], [1.824, 9.548, 8.328], [3.17, 6.574, 6.599], [3.683, 3.306, 8.778], [4.172, 9.455, 9.394], [8.48, 6.756, 14.258], [8.484, 1.538, 13.78], [7.0, 7.842, 12.331], [3.8, 3.149, 10.489], [5.173, 7.393, 10.445], [0.199, 6.823, 6.349], [8.494, 9.266, 6.921], [4.538, 7.1, 5.871], [6.724, 8.22, 5.35], [3.785, 1.402, 10.395], [3.851, 4.943, 10.696], [7.877, 6.436, 6.984], [0.592, 8.653, 8.915], [2.473, 3.146, 11.552], [10.077, 9.801, 9.398], [9.031, 0.411, 9.891], [0.651, 7.055, 11.605], [9.261, 0.326, 13.043], [7.638, 0.006, 9.159], [8.467, 7.837, 13.07], [0.334, 0.366, 13.189], [3.407, 5.007, 6.851], [8.854, 4.558, 8.779], [0.927, 5.46, 11.647], [5.357, 8.448, 6.288], [4.374, 7.844, 12.834], [4.016, 9.436, 6.63], [4.239, 9.118, 16.822], [8.147, 7.855, 6.139], [7.968, 3.675, 6.52], [6.979, 1.038, 6.812], [7.304, 10.127, 7.633], [4.068, 10.39, 10.708], [5.122, 5.79, 10.221], [8.698, 9.362, 13.58], [4.506, 4.257, 7.766], [0.11, 7.644, 7.751], [5.345, 5.358, 8.68], [9.613, 7.403, 11.977], [3.329, 9.028, 8.079], [9.567, 7.525, 5.371], [6.842, 2.643, 7.148], [7.994, 3.38, 11.097], [0.241, 9.138, 15.954], [5.449, 9.884, 11.512], [2.678, 5.358, 16.963], [5.296, 2.982, 11.334], [2.933, 9.876, 11.8], [6.372, 5.363, 11.183], [1.814, 4.359, 12.493], [1.683, 7.695, 12.674], [4.241, 5.071, 16.476], [10.327, 3.586, 24.648], [1.614, 5.982, 20.347], [9.865, 5.341, 16.138], [10.325, 10.277, 23.123], [5.075, 9.158, 22.836], [6.969, 5.073, 20.945], [5.114, 4.036, 20.416], [5.074, 6.436, 22.636], [5.076, 3.907, 22.826], [6.823, 3.587, 24.646], [1.182, 1.552, 18.555], [8.575, 9.162, 22.83], [5.033, 0.894, 20.523], [6.825, 5.025, 23.116], [10.328, 6.393, 24.588], [10.323, 1.143, 24.6], [6.386, 2.519, 20.85], [1.574, 9.157, 22.831], [10.269, 5.298, 21.013], [5.737, 3.946, 18.521], [1.574, 7.684, 24.22], [10.345, 6.777, 18.967], [7.711, 2.629, 17.509], [8.576, 3.912, 22.834], [8.747, 3.914, 19.045], [2.263, 6.804, 16.285], [0.778, 3.547, 13.454], [7.488, 9.89, 19.133], [5.083, 1.186, 22.639], [8.575, 6.439, 22.634], [3.322, 8.833, 24.65], [3.224, 0.087, 20.987], [3.814, 2.484, 19.956], [2.458, 5.494, 18.57], [6.171, 5.537, 17.363], [1.575, 2.438, 24.225], [8.598, 6.273, 20.152], [5.074, 7.686, 24.223], [1.527, 9.414, 18.145], [1.841, 7.857, 20.367], [10.327, 5.023, 23.117], [3.326, 6.39, 24.592], [1.58, 6.434, 22.634], [10.323, 8.834, 24.647], [3.325, 10.271, 23.122], [2.268, 8.83, 16.293], [6.824, 6.393, 24.591], [6.825, 8.835, 24.649], [8.576, 1.192, 22.639], [1.488, 1.285, 20.508], [1.577, 3.905, 22.83], [5.564, 0.35, 18.734], [3.326, 3.584, 24.647], [3.326, 5.023, 23.117], [8.574, 7.689, 24.218], [5.077, 2.439, 24.221], [3.328, 1.142, 24.591], [8.527, 2.727, 20.682], [1.571, 1.185, 22.642], [6.702, 10.216, 20.998], [5.853, 7.094, 15.98], [6.825, 10.277, 23.124], [0.23, 0.458, 17.119], [0.191, 10.285, 20.874], [8.137, 1.384, 19.167], [8.576, 2.439, 24.225], [2.81, 9.354, 14.351], [10.454, 2.514, 20.898], [6.83, 1.144, 24.599], [9.38, 1.997, 16.603], [6.062, 9.549, 14.953], [0.233, 8.74, 19.536], [3.375, 5.044, 21.022], [6.335, 1.693, 16.518], [2.132, 1.45, 13.811], [1.999, 0.68, 16.114], [9.163, 7.47, 16.538], [0.161, 3.984, 17.836], [8.559, 8.282, 20.132], [7.276, 4.328, 16.295], [3.923, 1.812, 17.142], [6.204, 1.14, 14.241], [6.685, 3.962, 13.378], [6.95, 8.93, 17.399], [2.993, 5.006, 13.404], [4.728, 7.459, 19.536], [9.411, 9.762, 18.196], [4.15, 2.014, 14.875], [9.136, 4.183, 14.452], [4.918, 5.558, 14.181], [7.645, 6.369, 18.35]]}, "structure_after_r2SCAN": {"cell_angstrom": [10.5, 10.5, 30.0], "elements": "O O O O O O Si Si O Si Si O Si Si O O O Si O O O O O Si O Si O O O O O O Si O O Si Si Si O Si O O O O Si O O O Si O O Si Si Si O Si O O O Si O Si O O O Si O O O Si O O O Hf O Hf O O Hf O O O O O Hf Hf O O O O O O Hf O Hf O O O O Hf O O O O O O Hf Hf Hf Hf O O Hf O O O Hf Hf O O O Hf O O O Hf Hf Hf O Hf O O O Hf Hf O O Hf O O O O O Hf O O La O La Hg O O La La O O O Hg O O La La O", "tags": "0100101101011100000011111000011001011101100101010000111000100011111111112112211222121222121121121111222111121211222221222121222221211211121121111111111111111111111", "positions_angstrom": [[6.141, 8.973, 7.645], [2.037, 4.005, 16.267], [9.391, 1.949, 9.405], [10.166, 5.298, 6.599], [1.016, 7.707, 10.143], [6.963, 2.756, 8.758], [8.353, 3.188, 9.502], [2.781, 8.63, 12.87], [1.742, 6.793, 5.827], [5.491, 8.252, 11.8], [8.683, 5.002, 7.205], [8.797, 0.327, 11.454], [6.591, 3.842, 11.706], [5.586, 8.721, 16.08], [5.403, 3.307, 6.8], [3.148, 7.397, 8.004], [1.824, 9.548, 8.328], [3.17, 6.574, 6.599], [3.683, 3.306, 8.778], [4.172, 9.455, 9.394], [8.639, 6.662, 14.102], [8.323, 1.499, 13.737], [6.872, 7.786, 12.444], [3.774, 3.172, 10.476], [5.173, 7.397, 10.459], [0.199, 6.823, 6.349], [8.494, 9.266, 6.921], [4.538, 7.1, 5.871], [6.724, 8.22, 5.35], [3.706, 1.399, 10.491], [3.878, 4.956, 10.727], [7.877, 6.436, 6.984], [0.592, 8.653, 8.915], [2.379, 3.209, 11.452], [10.077, 9.801, 9.398], [9.032, 0.408, 9.882], [0.523, 7.074, 11.536], [9.153, 0.295, 13.046], [7.638, 0.006, 9.159], [8.419, 7.804, 12.987], [0.204, 0.407, 13.319], [3.407, 5.007, 6.851], [8.854, 4.558, 8.779], [0.701, 5.462, 11.557], [5.357, 8.448, 6.288], [4.222, 7.794, 12.792], [4.016, 9.436, 6.63], [4.102, 8.734, 16.751], [8.147, 7.855, 6.139], [7.968, 3.675, 6.52], [6.979, 1.038, 6.812], [7.304, 10.127, 7.633], [4.009, 10.37, 10.708], [5.14, 5.802, 10.211], [8.619, 9.313, 13.57], [4.506, 4.257, 7.766], [0.11, 7.644, 7.751], [5.345, 5.358, 8.68], [9.478, 7.509, 11.775], [3.329, 9.028, 8.079], [9.567, 7.525, 5.371], [6.842, 2.643, 7.148], [8.005, 3.356, 11.08], [0.129, 9.235, 15.826], [5.356, 9.875, 11.575], [2.475, 5.518, 16.686], [5.282, 2.974, 11.306], [2.817, 9.82, 11.73], [6.39, 5.351, 11.162], [1.625, 4.381, 12.374], [1.505, 7.687, 12.675], [4.085, 5.437, 16.287], [10.079, 3.821, 24.396], [1.328, 6.084, 20.014], [9.789, 5.21, 16.206], [10.077, 10.512, 22.871], [4.827, 9.393, 22.584], [6.557, 5.43, 20.717], [4.864, 4.217, 20.168], [4.827, 6.671, 22.384], [4.828, 4.142, 22.574], [6.575, 3.822, 24.394], [0.887, 1.858, 18.285], [8.327, 9.397, 22.578], [4.845, 1.097, 20.23], [6.577, 5.26, 22.864], [10.08, 6.628, 24.336], [10.075, 1.378, 24.348], [6.155, 2.721, 20.572], [1.326, 9.392, 22.579], [10.02, 5.455, 20.765], [5.382, 4.183, 18.269], [1.326, 7.919, 23.968], [10.195, 6.983, 18.791], [7.535, 2.775, 17.342], [8.328, 4.147, 22.582], [8.317, 4.056, 18.971], [1.877, 6.938, 16.122], [0.63, 3.483, 13.298], [7.266, 9.993, 18.863], [4.835, 1.421, 22.387], [8.327, 6.674, 22.382], [3.074, 9.068, 24.398], [3.061, 0.149, 20.741], [3.482, 2.636, 19.806], [2.195, 5.553, 18.304], [6.059, 5.676, 17.054], [1.327, 2.673, 23.973], [8.317, 6.39, 19.931], [4.826, 7.921, 23.971], [1.32, 9.714, 18.009], [1.752, 8.003, 20.013], [10.079, 5.258, 22.865], [3.078, 6.625, 24.34], [1.332, 6.669, 22.382], [10.075, 9.069, 24.395], [3.077, 10.506, 22.87], [2.182, 8.948, 16.196], [6.576, 6.628, 24.339], [6.578, 9.07, 24.397], [8.328, 1.426, 22.387], [1.312, 1.512, 20.233], [1.329, 4.14, 22.578], [5.34, 0.415, 18.507], [3.078, 3.819, 24.395], [3.078, 5.258, 22.865], [8.326, 7.924, 23.966], [4.829, 2.674, 23.969], [3.08, 1.377, 24.339], [8.329, 2.775, 20.45], [1.323, 1.42, 22.39], [6.44, 10.352, 20.765], [5.948, 7.151, 15.618], [6.577, 10.512, 22.872], [0.078, 0.561, 16.79], [-0.009, 10.482, 20.638], [7.928, 1.468, 18.962], [8.328, 2.674, 23.973], [2.695, 9.375, 14.272], [10.285, 2.688, 20.628], [6.582, 1.379, 24.347], [9.152, 2.11, 16.378], [5.692, 9.708, 14.838], [-0.047, 8.977, 19.298], [3.162, 5.33, 20.757], [6.091, 1.918, 16.379], [2.078, 1.449, 13.523], [1.93, 0.808, 15.936], [9.176, 7.424, 16.336], [0.09, 3.827, 17.626], [8.33, 8.432, 19.882], [7.147, 4.425, 16.089], [3.644, 2.405, 16.809], [6.022, 1.273, 14.11], [6.679, 3.898, 13.318], [6.767, 9.01, 17.188], [2.707, 5.124, 13.305], [3.735, 8.155, 20.864], [9.224, 9.944, 17.971], [4.013, 2.44, 14.536], [9.059, 4.044, 14.359], [4.719, 5.367, 13.95], [7.428, 6.53, 18.145]]}, "run_times": ["melt and quench of 2 cells with the learned potential PET-MAD, 64 runs (163 atoms): 2,840 to 6,545 s each on 4 vCPUs (AMD EPYC, Intel Xeon).", "r²SCAN relaxation, 112 runs (163 atoms): 130 to 1,193 s each on 16 vCPUs (AMD EPYC, Intel Xeon).", "HSE06 single point, 4 runs (163 atoms): 837 to 1,008 s each on 16 vCPUs (Intel Xeon)."]}